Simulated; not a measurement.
{"formula": "Ca3Ni4Zn4", "space_group": "I-43m", "property": "electric field gradients and quadrupole couplings", "method": {"name": "r²SCAN", "program": "our DFT code", "known_error": "In our tests on 74 crystals, 83 quadrupole couplings of various elements lay typically 10% from the measured ones, and within 25% four times in five, though small ones can be far off."}, "notes": ["The gradients are for atoms at rest. Vzz is the tensor's principal value of largest size. A coupling is the size of eQVzz/h, for the isotope's tabulated quadrupole moment Q (Stone, IAEA, INDC(NDS)-0833, 2021).", "The gradient at Ni is less sure than the known error says. In our repeats of gradients over 0.3 × 10²¹ V/m² that passed our other checks, our DFT code's and VASP's sizes differed by over a quarter at 17 of 48 sites of Ni and 12 of 44 of Ir, against 4% of all others."], "caution": "Some of these results are doubtful; see the notes after them.", "values": {"sites": {"Ca": {"Vzz_1e21_V_per_m2": -4.07, "asymmetry": 0.0, "isotope": "43Ca", "quadrupole_coupling_size_MHz": 4.02, "highest_NQR_line_MHz": 0.861}, "Ni": {"Vzz_1e21_V_per_m2": -1.48, "asymmetry": 0.0, "isotope": "61Ni", "quadrupole_coupling_size_MHz": 5.81, "highest_NQR_line_MHz": 2.91}, "Zn": {"Vzz_1e21_V_per_m2": -7.64, "asymmetry": 0.0, "Vzz_axis": "along ⟨111⟩ (towards a neighbouring Ni)", "isotope": "67Zn", "quadrupole_coupling_size_MHz": 22.5, "highest_NQR_line_MHz": 6.76}}}, "structure": {"cell": {"a": 7.33}, "sites": [["Ca", "6b", 0, 0.5, 0.5], ["Ni", "8c", 0.1168, 0.1168, 0.1168], ["Zn", "8c", 0.3005, 0.3005, 0.3005]], "relaxed_in": "r²SCAN", "starting_structure": "a calculated one from the Alexandria database"}, "ground_state": {"method": "r²SCAN", "program": "our DFT code", "energy_above_hull_meV_per_atom": 0, "magnetic_order": "none"}, "notes_on_the_results": {"notes": ["Among the atoms of Zn, Vzz lies along 4 different directions.", "At Ca and Ni, a coarser mesh of k-points may change the gradient by up to a quarter, or by 0.04 × 10²¹ V/m² where it is small."]}, "run_times": {"this_property": ["Our DFT code, r²SCAN single point with electric field gradients, 2 runs (11 atoms): 18 s (8×8×8 k-mesh) and 25 s (10×10×10 k-mesh) on 4 vCPUs (AMD EPYC)."]}}